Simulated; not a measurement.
{"property": "adsorption energy", "adsorbate": "F", "adsorbate_name": "fluorine atom", "adsorbate_formula": "F", "surface": "bare TiN(100)", "series": ["Adsorption of single atoms on bare TiN(100), changing the element", "Adsorption of the radicals CH3, NH2, OH and F on bare TiN(100), changing the element", "Adsorption of F on the bare (100) faces of cubic nitrides and carbides, changing the compound", "Adsorption of F on the metals, nitrides and oxides that meet in selective deposition, changing the surface"], "definition": "The energy of the slab with one adsorbate, less those of the relaxed clean slab and the free adsorbate, so that a negative one means binding. It has no zero-point, thermal or spin–orbit term.", "method": "Plane-wave PAW DFT, with a dipole correction and Gaussian smearing of 0.2 eV, extrapolated to none. r²SCAN+rVV10 relaxed the slabs at a cutoff of 570 eV with a shifted 2×2 mesh, and their energies are single points with a Γ-centred 3×3 mesh. rev-vdW-DF2, vdW-DF2 and RPBE each relaxed the lowest structure and its references again, with no search of its own (so a looser form may be lower in it) and with the slab scaled to its own lattice, at 510 eV (570 for vdW-DF2). The free adsorbate is in a box, at Γ with 0.01 eV of smearing. The DFT code's cutoffs are the middle of a smooth edge, and its single points have its search for lower electronic states. The slab's runs have no spin, and that with the adsorbate was tested for a magnetic state.", "slab": "The slab was cut from the bulk crystal, with 4 atomic layers. The lowest 2 are held at the bulk's places. Its cell has 52 Ti and 52 N, and one adsorbate on one side, which is 0.86 per nm².", "search": "The learned potential PET-MAD with D3 and another learned potential proposed poses from 128 starts and 24 further moves. DFT took a few steps in 2 trials, and went on to relax 2. The search didn't look for reactions with the surface or for sites beneath it, which may lie lower. Starts were put in contact, so a barrier may lie between the gas and a structure here.", "known_errors": "Against 5 measured energies of small molecules on RuO₂, IrO₂ and TiN, r²SCAN+rVV10 failed our check. It missed them by 0.47 eV on average (41% of their mean), mostly binding too strongly. The other methods' errors in the energies were 31% in rev-vdW-DF2, 17% in vdW-DF2 and 36% in RPBE. None of those adsorbates had F. Against the RPA on its own structures, on Cu, Ru, Mo and TiN, r²SCAN+rVV10 bound molecules more strongly by 0.42 eV on average (44%, in 38 cases), and atoms and radicals by 0.45 eV (12%, in 17). rev-vdW-DF2 did so by 21% and 13%. In 70 random cases, two searches that were at least as thorough as this one differed by over 0.05 eV in five (by up to 1.2 eV, or about 50%), and in a sixth only one of them found a minimum with the molecule whole. So a lower structure is missed in a few per cent or more. In 25 cases, 1.3 to 2 times the area moved the energy by 0.02 eV on average (1%), and 0.19 at most. On ten metallic faces two more held layers moved CO's and O's energies by 0.06 eV on average (2%), and by 0.13 at most. ", "adsorption_energy_eV": {"r²SCAN+rVV10": -5.56, "rev-vdW-DF2": -5.53, "vdW-DF2": -5.49, "RPBE": -5.14}, "the_same_from_half_of_F2_eV": {"r²SCAN+rVV10": -4.69, "rev-vdW-DF2": -4.35, "vdW-DF2": -4.57, "RPBE": -4.16}, "in_r²SCAN+rVV10": {"geometry": {"about": "A bond here is a distance within 0.4 Å of the sum of two covalent radii, or 0.3 Å with H.", "binding": "It is bonded to 1 Ti of the surface.", "bonds_to_the_surface": {"adsorbate F to surface Ti (which had 5 N among its neighbours)": {"ang": [1.82], "bond_index_ICOBI": [0.77]}}, "height_of_its_lowest_F_over_the_outermost_N_and_Ti_ang": 2.05, "largest_move_in_the_slab_but_for_H_ang": {"Ti": 0.31}, "shortest_distance_to_its_periodic_images_ang": 10.77}, "parts_of_the_energy_eV": {"straining_the_slab": 0.65, "joining_the_two_in_those_shapes": -6.21}, "rVV10's_term_within_the_whole_eV": -0.05, "bader_charges_e": {"net_on_the_adsorbate's_atoms": -0.7, "at_its_closest_bonds_before_and_after": {"surface Ti (which had 5 N among its neighbours)": [1.84, 2.07]}}, "work_function_clean_and_covered_eV": [2.78, 3.33], "d_band_centre_of_the_clean_site_from_the_fermi_level_eV": {"Ti": 0.83}, "moments_muB": {"free_adsorbate": 1.0, "clean_slab": 0.0, "slab_with_the_adsorbate": 0.0, "of_which_on_the_adsorbate_by_hirshfeld": 0.0}, "vibrations": {"about": "Harmonic and unscaled. The slab is fixed but for atoms bonded to the adsorbate (unless 6.5 or more times as heavy as their partner), so some modes are partly the slab's. The zero-point change is with all of it fixed. The adsorbed list has only modes with over 12% of their kinetic energy on the adsorbate. Modes against the surface are rough, and those under 100 cm⁻¹ aren't listed.", "adsorbed_per_cm": [609], "change_of_zero_point_energy_on_adsorption_eV": 0.05}, "structure": {"about": "In Å, from the slab's nearest atom, with z along the outward normal.", "cell_ang": [[10.77, 0.0, 0.0], [0.0, 10.77, 0.0], [0.0, 0.0, 23.0]], "adsorbate": ["F 0.00 0.00 1.82"], "nearest_atoms_of_the_slab": ["Ti 0.00 0.00 0.00", "N 2.08 0.42 -0.19", "N -0.42 2.08 -0.19", "N -2.08 -0.42 -0.19", "N 0.42 -2.08 -0.19", "Ti 1.65 2.48 -0.31", "Ti -2.48 1.65 -0.31", "Ti 2.48 -1.65 -0.31", "Ti -1.65 -2.48 -0.31", "N 0.00 0.00 -2.26"]}}, "as_the_other_functionals_relaxed_it": {"rev-vdW-DF2": {"lattice_longer_by_percent": 0.1, "bond_from_its_F_to_Ti_ang": 1.83}, "vdW-DF2": {"lattice_longer_by_percent": 2.5, "bond_from_its_F_to_Ti_ang": 1.85}, "RPBE": {"lattice_longer_by_percent": 1.2, "bond_from_its_F_to_Ti_ang": 1.85}}, "orbital_levels_from_the_vacuum_eV": {"about": "An empty level within 1.2 eV of the vacuum is left out.", "r²SCAN+rVV10": {"free_adsorbate": {"highest_filled": -10.74, "lowest_empty": -8.07}}}, "runs_below": "They are those on the slab with its adsorbate, and any that ran out of memory. The references' had like inputs, and are left out with their warnings. The first steps were stopped after six on purpose, which the DFT code can call a failure.", "run_times": ["relaxations with a learned potential, and not DFT, 2 runs (105 atoms): 2 to 6 s each on one shared H100.", "anneals by molecular dynamics, and relaxations with a learned potential, and not DFT (105 atoms): 30 s on one shared H100.", "search for poses with the learned potential PET-MAD-S 1.6.0 and D3 (105 atoms): 187 s on 16 vCPUs (Intel Xeon).", "r²SCAN+rVV10 first steps from several poses in the DFT code (105 atoms): 195 s on 8 vCPUs (AMD EPYC).", "r²SCAN+rVV10 relaxation (105 atoms): 104 s on 8 vCPUs (AMD EPYC).", "r²SCAN+rVV10 forces at displaced structures, for vibrations, in the DFT code (105 atoms): 530 s on 8 vCPUs (AMD EPYC).", "r²SCAN+rVV10 single point (105 atoms): 878 s on 16 vCPUs (AMD EPYC).", "rev-vdW-DF2 relaxation (105 atoms): 62 s on 8 vCPUs (AMD EPYC).", "rev-vdW-DF2 single point (105 atoms): 95 s on 8 vCPUs (AMD EPYC).", "vdW-DF2 relaxation (105 atoms): 98 s on 8 vCPUs (AMD EPYC).", "vdW-DF2 single point (105 atoms): 108 s on 8 vCPUs (AMD EPYC).", "RPBE relaxation (105 atoms): 61 s on 8 vCPUs (AMD EPYC).", "RPBE single point (105 atoms): 76 s on 8 vCPUs (AMD EPYC)."]}